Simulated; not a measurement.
{"reaction": "[MnO₃(OH)] + e⁻ ⇌ [MnO₃(OH)]⁻", "what": "Reduction of Mn(VII) with only water's ligands, at a net charge of 0, to Mn(VI), with no proton", "about": "An equilibrium in water at 25 °C and infinite dilution, of the sort that decides what wet etches, cleans and polishes dissolve and keep in solution. A complex here has one central atom, and is given in its lowest form found, with whatever number of bound waters that has. Ions and ligands are crossed to fill series, so many of these species would really precipitate, polymerise or react further, or form too slowly to be seen, and none of that is considered.", "series": ["Reduction of M(VII) with only water's ligands, at a net charge of 0, to M(VI), with no proton", "Reduction of Mn(VII) with only water's ligands, at a net charge of q, to Mn(VI), with no proton"], "method": {"solvent": "There are two models of the water, both inside a continuum. The fuller one gives each solute 12 explicit outer waters, beyond any that are bound to its centre. The other has no outer waters. The continuum has no hydrogen bonds, and hydrates small or highly charged ions too weakly, so without outer waters a reaction that neutralises charge is often too favourable by many powers of ten.", "structures": "The learned potential OrbMol-v2, with a cheap continuum and corrections from DFT, searched the number of bound waters, the donors, the protons' places, the shape and the conformation. The lowest forms were then relaxed in B3LYP-D4 by PySCF, in C-PCM water with SMD's radii, with def2-SVP on H to F, def2-TZVP on heavier atoms (less the main groups' f functions), and diffuse functions on N, chalcogens and halogens. They were ranked by their free energy in ωB97M-V, the main method, less 8 kJ/mol for each bound water, which is our estimate of its gain from outer waters. The lowest was given outer waters, as were any close second and any likely form with one or two more bound waters, which may last only among outer ones. The lowest of those was then taken, by that method and the potential's vibrations, or by DFT's own where those were in doubt. It's used in every method. The model with no outer waters uses the form from which that cluster was begun, which needn't be its own lowest. Except under its clusters, a species is described below as it is with no outer waters.", "outer_waters": "The learned potential searched about 250 arrangements of the outer waters on that form, and B3LYP-D4 relaxed the whole of the likeliest cluster in which the solute keeps its protons and ligands. Its vibrations are from one-sided differences of DFT's forces, less the potential's estimate of their anharmonic error. A solute X has the chemical potential of X(H₂O)₁₂, less that of (H₂O)₁₂ at a twelfth of the liquid's concentration. One minimum so stands for the liquid's many arrangements. Bound waters may come off as it relaxes, which leaves more than 12 outer ones, and those further ones are subtracted at water's own chemical potential. The solute's conformation isn't searched again among the waters, so it may keep an inner hydrogen bond that they would really open. A free ligand, or an ion with only water's ligands, usually has the mean of two or three independent searches. Any CCSD(T) value with outer waters is ωB97M-V's, plus what CCSD(T) changes in the reaction without them, in which each proton is for this counted as H₃O⁺ less H₂O. There is none if a species has another form among the waters.", "free_energies": "All methods share the terms for nuclear motion: a rigid rotor with B3LYP-D4's unscaled harmonic vibrations, from differences of its forces, with Grimme's free-rotor entropy for modes under about 100 cm⁻¹. Small imaginary wavenumbers, which waters' nearly free turns often give, count as real. The terms include the spin's multiplicity and the symmetry number, which for a complex and its clusters is that of its donors on the nearest ideal polyhedron, halved if it's chiral and its ligand isn't. A linear complex has the whole molecule's, if that is larger. Other forms, conformers and orbital degeneracy aren't counted. Solutes are at 1 mol/L, and water is the pure liquid.", "stand_ins": "So it searched again, with a closed-shell element standing in for the centre, for the outer waters of [MnO₃(OH)], and for the forms and outer waters of [MnO₃(OH)]⁻. DFT relaxed both results with the real element, and the second was taken if it was clearly lower or a new form.", "energies": "Final energies are single points by PySCF, in the def2-TZVPD basis with density fitting, in SMD's continuum of water at 25 °C, with SMD18's radii for Br and I and at least 2 Å for each metal. Elements past Kr have def2's scalar-relativistic core potentials, and there is no other relativity, no spin–orbit coupling and no counterpoise correction. The second continuum is C-PCM, with 1.2 times the van der Waals radii (1.32 Å for H, and at least 2.4 Å for metals) and no surface tensions. The values in a vacuum are on the same structures. There most ions with two or more negative charges don't bind their last electrons, which only the basis holds in. Open shells are unrestricted. Several fillings of the centre's open shell were tried where its levels lie close.", "water": "With outer waters, a water molecule's chemical potential is the step from (H₂O)₁₂ to (H₂O)₁₃, by the means of about 16 searches of each. Without them, it's that of one molecule in the continuum, at 55.34 mol/L.", "protons": "With outer waters, the proton's chemical potential is calculated, as the step from (H₂O)₁₂ to H⁺(H₂O)₁₂. Without them it isn't calculated: its hydration free energy is −1112.5 kJ/mol, which Tissandier and colleagues derived from measurements (as given by Kelly, Cramer and Truhlar, J. Phys. Chem. B 111, 408).", "electrons": "The electron is at the standard hydrogen electrode, with H₂ gas at 1 bar calculated in the same method.", "properties": "Charges, spins and Wiberg's bond orders are of ωB97M-V's orbitals in SMD, in intrinsic atomic orbitals that are built on the free atoms' Hartree–Fock orbitals. The frontier levels are that calculation's too, where the lowest empty one is often a diffuse state, and the dipole is about the centre of mass.", "tests": "Of 464 species that were searched again with twice the starts, 13 came out over 14 kJ/mol lower with outer waters, which is 2.5 powers of ten in a constant, and 13 as much higher. The largest fall was 25 kJ/mol. Of 925 searches of outer waters on ions that had several, 1 ended over 25 kJ/mol above their middle one, or the lower of two. Such a stray is left out, but wouldn't be noticed in a complex with a ligand, which nearly always has only one. In 189 reactions with no outer waters, ωB97M-V/def2-QZVPPD was 2.9 kJ/mol from the main method on average (4.2% of their free energies' mean size). In 189 reactions with no outer waters, ωB97M-V by Psi4 was 0.9 kJ/mol from the main method on average (1.3% of their free energies' mean size).", "runs": "The runs below include those on rival forms, whose warnings needn't apply to the forms that are used."}, "doubts": ["Some of these results are doubtful; see the notes after them."], "no_value_with_outer_waters": "No cluster of [MnO₃(OH)] lasted in DFT: in 15 attempts, a hydroxide or hydronium ion split off.", "results": [{"model": "with no outer waters", "equation": "[MnO₃(OH)] + e⁻ ⇌ [MnO₃(OH)]⁻", "known_error": "Against 76 potentials that were measured, or follow from measured constants, ωB97M-V's values with no outer waters were 0.47 V off on average (83% of their mean size), with a mean error of +0.43. The other methods' average misses were: PBE0-D3(BJ) 0.36, r²SCAN-D4 0.27, LC-ωPBE-D3(BJ) 0.44, CCSD(T) 0.29 (on 12). Between like-charged cases that differ only in the ion or the ligand, the 104 changes were off by 29% of their measured mean size, and 99% of the 83 of 0.2 V or more had the right sign. Within one oxidation state, the 46 changes were off by 18% of their measured mean size, and 100% of the 35 of 0.2 V or more had the right sign. The check of ωB97M-V, whose marks were 0.3 V, 50% and 85%, was missed. For the 5 with this case's charges, the mean error was +0.32, with a standard deviation of 0.23. For the 47 with only water's ligands, the mean error was +0.43, with a standard deviation of 0.37. Too few have this ion to give an error for those.", "standard potential against the hydrogen electrode, in V": {"ωB97M-V": 2.16, "PBE0-D3(BJ)": 1.89, "r²SCAN-D4": 1.34, "LC-ωPBE-D3(BJ)": 1.94}, "agreement": "The 4 methods agree in sign, and span 0.82, or 38% of ωB97M-V's value. They share the structures and the model of the water, whose errors aren't in that spread.", "in_another_continuum": {"ωB97M-V in C-PCM": 2.1}}], "free_energy's_parts_kJ_per_mol, with H₂ as the reductant": {"ωB97M-V energy in a vacuum": 1156.0, "ωB97M-V SMD solvation": -229.9, "the protons' cited hydration": -1112.5, "B3LYP-D4 nuclear motion, with spin and symmetry": -21.8, "total with no outer waters": -208.2}, "species": [{"species": "[MnO₃(OH)]", "spin": "singlet", "coordination_number": 4, "shape": "tetrahedral", "bonds_to_the_centre": [{"donor": "O", "B3LYP-D4_lengths_Å": [1.561, 1.563, 1.564], "ωB97M-V_bond_orders": [1.6, 1.59, 1.59]}, {"donor": "OH", "B3LYP-D4_lengths_Å": [1.738], "ωB97M-V_bond_orders": [0.76]}], "ωB97M-V_charges_e": {"Mn": 1.54, "O, on average": -0.42, "OH": -0.27}, "most_positive_proton": {"on": "O", "ωB97M-V_charge_e": 0.44, "B3LYP-D4_bond_length_Å": 0.98}, "ωB97M-V_levels_eV": {"highest filled": -11.82, "lowest empty": -2.801}, "ωB97M-V_dipole_D": 2.71, "ωB97M-V_SMD_solvation_energy_kJ_per_mol": -30.7, "B3LYP-D4_zero_point_energy_kJ_per_mol": 61.6, "symmetry_number": 3, "searched": {"relaxations by the learned potential": 264, "constitutions ranked by DFT": 5, "forms that DFT began to relax": 5}, "B3LYP-D4_harmonic_wavenumbers_cm⁻¹": "199 301 327 366 395 403 707 876 1004 1025 1042 3662", "B3LYP-D4_atoms_Å": "Mn 0.000 0.000 0.000; O -0.834 -0.136 1.313; O -0.917 -0.034 -1.266; O 1.092 -1.115 -0.101; O 0.771 1.553 0.110; H 1.315 1.771 -0.676"}, {"species": "[MnO₃(OH)]⁻", "spin": "doublet", "spins_tried": ["doublet"], "ωB97M-V_⟨S²⟩": 0.789, "coordination_number": 4, "shape": "tetrahedral", "bonds_to_the_centre": [{"donor": "O", "B3LYP-D4_lengths_Å": [1.596, 1.596, 1.624], "ωB97M-V_bond_orders": [1.46, 1.46, 1.4]}, {"donor": "OH", "B3LYP-D4_lengths_Å": [1.784], "ωB97M-V_bond_orders": [0.68]}], "ωB97M-V_charges_e": {"Mn": 1.53, "O, on average": -0.7, "OH": -0.43}, "ωB97M-V_spin_on_the_centre": 0.87, "most_positive_proton": {"on": "O", "ωB97M-V_charge_e": 0.41, "B3LYP-D4_bond_length_Å": 0.973}, "ωB97M-V_levels_eV": {"highest filled": -9.672, "lowest empty": -1.579}, "ωB97M-V_dipole_D": 2.39, "ωB97M-V_SMD_solvation_energy_kJ_per_mol": -260.6, "B3LYP-D4_zero_point_energy_kJ_per_mol": 58.7, "symmetry_number": 3, "searched": {"relaxations by the learned potential": 660, "constitutions ranked by DFT": 10, "forms that DFT began to relax": 12}, "B3LYP-D4_harmonic_wavenumbers_cm⁻¹": "214 242 280 321 350 356 650 871 907 930 936 3754", "B3LYP-D4_atoms_Å": "Mn 0.000 0.000 0.000; O 1.124 0.185 1.118; O -0.430 -1.501 -0.332; O -1.307 0.893 0.363; O 0.585 0.756 -1.506; H 0.012 1.499 -1.760", "its_clusters_with_outer_waters": [{"hydrogen_bonds_given_to_the_outer_waters": 1, "hydrogen_bonds_taken_from_them": 6, "ωB97M-V_charge_on_them_e": -0.19, "B3LYP-D4_bonds_to_the_centre_Å": {"O": [1.591, 1.607, 1.63], "OH": [1.749]}, "ωB97M-V_chemical_potential_less_that_with_no_outer_waters_kJ_per_mol": 17.0}, {"hydrogen_bonds_given_to_the_outer_waters": 1, "hydrogen_bonds_taken_from_them": 3, "ωB97M-V_charge_on_them_e": -0.07, "B3LYP-D4_bonds_to_the_centre_Å": {"O": [1.588, 1.594, 1.64], "OH": [1.765]}, "ωB97M-V_chemical_potential_less_that_with_no_outer_waters_kJ_per_mol": 20.8}, {"hydrogen_bonds_given_to_the_outer_waters": 1, "hydrogen_bonds_taken_from_them": 6, "ωB97M-V_charge_on_them_e": -0.16, "B3LYP-D4_bonds_to_the_centre_Å": {"O": [1.593, 1.605, 1.63], "OH": [1.753]}, "ωB97M-V_chemical_potential_less_that_with_no_outer_waters_kJ_per_mol": 10.8}], "the_first_cluster's_B3LYP-D4_atoms_Å": "Mn 0.000 0.000 0.000; O 1.137 -0.375 1.049; O -0.862 -1.236 -0.561; O -0.999 1.124 0.629; O 0.746 0.800 -1.365; H 0.484 1.775 -1.469; O 1.259 4.495 0.482; H 0.734 4.064 1.197; H 2.140 4.057 0.514; O 0.302 3.337 -1.764; H -0.639 3.595 -1.940; H 0.591 3.816 -0.940; O -2.317 3.847 -2.296; H -2.677 4.645 -1.881; H -2.725 3.088 -1.799; O 0.213 -3.831 -0.176; H -0.281 -4.393 -0.791; H -0.162 -2.936 -0.310; O 5.261 -0.316 -2.661; H 4.828 -0.822 -3.364; H 4.572 0.319 -2.350; O 2.416 3.371 -3.499; H 2.845 4.240 -3.476; H 1.604 3.470 -2.942; O -2.860 -0.606 -2.445; H -2.422 -0.407 -3.286; H -2.134 -0.889 -1.847; O 3.404 1.502 -1.727; H 2.537 1.081 -1.532; H 3.176 2.173 -2.418; O -0.288 3.150 2.349; H -1.110 3.625 2.545; H -0.563 2.399 1.774; O -3.254 1.701 -0.924; H -3.212 0.927 -1.532; H -2.498 1.546 -0.316; O 3.650 3.079 0.481; H 3.638 2.510 -0.333; H 4.526 3.491 0.506; O 2.800 1.406 2.559; H 3.143 2.009 1.863; H 2.197 0.809 2.076"}], "notes_on_the_results": {"doubts": ["[MnO₃(OH)]⁻: In a cluster with outer waters: Its relaxation didn't converge, and ended with a largest force of 0.154 eV/Å."]}, "run_times": ["a search by a learned potential (OrbMol-v2, with a cheap continuum), with single points by B3LYP-D4 in C-PCM water in PySCF, 3 runs (3 to 9 atoms): 18 to 122 s each on 8 vCPUs (AMD EPYC).", "relaxation of the likeliest forms by B3LYP-D4 in C-PCM water, in PySCF, 5 runs (3 to 6 atoms): 17 to 251 s each on 4 vCPUs (AMD EPYC, Intel Xeon).", "a search by a learned potential (OrbMol-v2, with a cheap continuum), with single points and forces by B3LYP-D4 in C-PCM water in PySCF, 3 runs (9 atoms): 76 to 103 s each on 8 vCPUs (AMD EPYC, Intel Xeon).", "vibrations by B3LYP-D4 in C-PCM water, in PySCF, 4 runs (2 to 6 atoms): 5 to 72 s each on 4 vCPUs (AMD EPYC, Intel Xeon).", "def2-TZVPD single points in PySCF, in four functionals in SMD water, and in ωB97M-V also in C-PCM and a vacuum, 5 runs (2 to 6 atoms): 5 to 339 s each on 4 vCPUs (AMD EPYC).", "a search of outer waters by a learned potential (OrbMol-v2, with a cheap continuum), 6 runs (42 atoms): 415 to 842 s each on 32 vCPUs (AMD EPYC, Intel Xeon).", "relaxation with outer waters by B3LYP-D4 in C-PCM water, in PySCF, 12 runs (42 atoms): 1,314 to 4,874 s each on 16 vCPUs (AMD EPYC, Intel Xeon).", "a search of outer waters by a learned potential (OrbMol-v2, with a cheap continuum), with a closed-shell stand-in for the centre, 6 runs (42 atoms): 457 to 949 s each on 32 vCPUs (AMD EPYC, Intel Xeon).", "a search by a learned potential (OrbMol-v2, with a cheap continuum and a closed-shell stand-in for the centre), with single points and forces by B3LYP-D4 in C-PCM water in PySCF, 2 runs (9 atoms): 82 to 97 s each on 8 vCPUs (AMD EPYC, Intel Xeon).", "vibrations with outer waters by B3LYP-D4 in C-PCM water, in PySCF, 6 runs (42 atoms): 1,224 to 1,860 s each on 32 vCPUs (AMD EPYC, Intel Xeon).", "def2-TZVPD single points in PySCF, in three functionals in SMD water, 3 runs (42 atoms): 1,297 to 1,786 s each on 16 vCPUs (AMD EPYC, Intel Xeon).", "relaxation by B3LYP-D4 in C-PCM water, in PySCF (2 atoms): 17 s on 4 vCPUs (AMD EPYC)."]}